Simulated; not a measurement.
{"formula": "Th4PSe2S", "space_group": "P2/m", "property": "relaxed structure and formation energy", "method": {"name": "r²SCAN+rVV10", "program": "our DFT code"}, "notes": ["A learned potential took the relaxation's first steps, and DFT finished it. No distortion of lower symmetry was looked for, except any that an order of spins or orbitals brings, so the crystal may be unstable against one.", "The values with spin–orbit coupling rest on a further run, with no atom moved. All the others leave it out. In our tests on ThN and ThTe, the coupling raised the formation energy by 0.01 eV per atom in our DFT code, but by 0.06 and 0.03 in VASP.", "The hull is built from a list of measured and predicted phases of these elements, in the same method. Most of those were relaxed by a learned potential and then loosely by DFT, which in a few left the potential's cell as it was.", "In our tests the cohesive energies of Th to Cm missed by up to 1 eV per atom.", "The states at the Fermi level are averaged over about 0.1 eV.", "A label such as Th1 counts that element's sites, in the structure's order.", "Our list of phases has no other structure of this formula, so none was compared.", "Thorium has no stable isotope, so this crystal is radioactive."], "values": {"formation_energy_eV_per_atom": -1.858, "energy_above_hull_meV_per_atom": 0, "cohesive_energy_eV_per_atom": 6.54, "band_gap_eV": 0.0, "states_at_fermi_level_per_eV_per_atom": 0.57, "unenhanced_sommerfeld_coefficient_mJ_per_K2_per_mol_of_atoms": 1.35, "density_g_per_cm3": 9.51, "volume_Å3_per_atom": 25.07, "magnetic_order": "none", "formation_energy_with_spin_orbit_eV_per_atom": -1.847, "band_gap_with_spin_orbit_eV": 0.0, "states_at_fermi_level_with_spin_orbit_per_eV_per_atom": 0.57, "dimensions_of_bonding": 3, "is_polar": false, "nearest_neighbours_Å": {"Th–P": 2.85, "Th–S": 2.85, "Th–Se": 3.0}, "neighbours": {"Th1": "1 P at 2.85 Å, 2 S at 2.85 Å, 3 Se (2 at 3.00 and 1 at 3.01 Å) and 3 Th (1 at 3.96 and 2 at 3.97 Å) [ThPS₂Se₃ octahedron, angles 86 to 92°]", "Th2": "1 S at 2.85 Å, 2 P at 2.85 Å, 3 Se (1 at 3.00 and 2 at 3.01 Å) and 3 Th (1 at 3.96 and 2 at 3.97 Å) [ThSP₂Se₃ octahedron, angles 86 to 92°]", "P": "6 Th at 2.85 Å", "Se1": "6 Th at 3.00 Å", "Se2": "6 Th at 3.01 Å", "S": "6 Th at 2.85 Å"}, "lowest_mixture_of_other_formulas": [{"formula": "Th3PSe2", "space_group": "C2/m", "share_of_atoms": 0.75, "formation_energy_eV_per_atom": -1.785, "structure_is_from": "Alexandria"}, {"formula": "ThS", "space_group": "Fm-3m", "share_of_atoms": 0.25, "formation_energy_eV_per_atom": -2.076, "structure_is_from": "the Materials Project"}], "energy_above_that_mixture_meV_per_atom": 0}, "structure": {"cell": {"a": 7.093, "b": 4.114, "c": 7.274, "beta": 109.09}, "sites": [["Th", "2m", 0.256, 0, 0.7689], ["Th", "2n", 0.2436, 0.5, 0.2314], ["P", "1a", 0, 0, 0], ["Se", "1f", 0, 0.5, 0.5], ["Se", "1g", 0.5, 0, 0.5], ["S", "1e", 0.5, 0.5, 0]], "relaxed_in": "r²SCAN+rVV10", "before_relaxation": {"source": "a calculated one from the Alexandria database", "space_group": "P2/m", "cell": {"a": 7.076, "b": 4.164, "c": 7.286, "beta": 109.56}, "sites": [["Th", "2m", 0.2564, 0, 0.7691], ["Th", "2n", 0.2439, 0.5, 0.2311], ["P", "1a", 0, 0, 0], ["Se", "1f", 0, 0.5, 0.5], ["Se", "1g", 0.5, 0, 0.5], ["S", "1e", 0.5, 0.5, 0]]}}, "notes_on_the_results": {"notes": ["Through its 1 P, 3 Se and 2 S, Th1 shares edges with 12 Th, and corners with 6 Th (Th–P/S/Se–Th 180°). Through its 2 P, 3 Se and 1 S, Th2 shares edges with 12 Th, and corners with 6 Th (Th–S/P/Se–Th 180°).", "The formation energy is relative to fcc Th, black P (measured enthalpies usually start from red P or else from white P, which lies higher), trigonal Se and orthorhombic S₈.", "No lower state came from starting with parallel or opposed spins."], "on_the_method": {"known_error": "On compounds with a large volume per atom in our tests, it missed measured formation enthalpies by 0.06 eV per atom and volumes by 1.7% on average. Its competing phases and elements may have used any of our builds. Put on one zero, their energies agreed within 0.13 meV per atom in nine of ten, but about one magnetic run in fifty ended in another state."}}, "run_times": {"relaxation_and_ground_state": ["The learned potential PET-MAD, first guess at the structure, which DFT may not use (8 atoms): 12 s on 4 vCPUs (Intel Xeon).", "Our DFT code, r²SCAN+rVV10 single point, 4 runs (8 atoms): from 20 s (168 k-points, light settings) to 32 s (48 k-points, spin-polarised) on 4 vCPUs (Intel Xeon), summing to 98 s.", "Our DFT code, r²SCAN+rVV10 single point, 9 runs: from 10 s to 29 s (both of those: 8 atoms, 168 k-points, spin-polarised, light settings) on 16 vCPUs (Intel Xeon), summing to 2.6 min.", "Our DFT code, r²SCAN+rVV10 relaxation, 2 runs (8 atoms): 22 s (420 k-points, 4 steps) and 24 s (200 k-points, 5 steps) on 16 vCPUs (Intel Xeon).", "Our DFT code, r²SCAN+rVV10 single point with band energies (8 atoms, 240 k-points, bands at 324 k-points): 8 s on 16 vCPUs (AMD EPYC).", "Our DFT code, r²SCAN+rVV10 single point with density of states (8 atoms, 96 k-points, 768-point k-mesh for the density of states): 14 s on 16 vCPUs (Intel Xeon).", "Our DFT code, r²SCAN+rVV10+SOC single point with density of states (8 atoms, 96 k-points, 768-point k-mesh for the density of states): 21 s on 16 vCPUs (AMD EPYC).", "Together these used 72 vCPU-minutes."]}}